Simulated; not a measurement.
{"series": "dissociative adsorption, as the face changes (reaction: PH₃(g) → PH₂* + H*; crystal: Ge; cover of the other sites: none)", "what_changes": "the face", "about": "These values are gathered from the members' own records, and the series may have further members that aren't given here. A pair of members is compared in the methods that have both. The methods disagree on it if two put it in opposite orders, each by more than any stated margin, and it's otherwise too close to tell if one is within that margin. Signs are counted likewise. A percentage is null where the mean size is within the margin. Agreement between methods doesn't show that they're right.", "quantities": [{"quantity": "the barrier from the lowest earlier minimum on the surface to the saddle, in eV", "methods_and_checks": ["Plane-wave PAW DFT on slabs in the DFT code, with no zero-point terms. A learned potential proposed the structures, r²SCAN+rVV10 converged them, and any other method is a single point on those. This sort of step missed our check against measurements. Against 3 measured activation energies of hydrides' and HCl's sticking on Si(001) and Ge(001), with zero-point terms added and the lowest of our mechanisms for each, r²SCAN+rVV10 was off by 0.33 eV on average (98% of their mean size), and too low in each. On the same structures the error was 0.26 eV (77%) in HSE06-D3(BJ), 0.21 eV (62%) in rev-vdW-DF2, 0.19 eV (57%) in RPBE. An apparent activation energy of sticking is only a rough measure of the saddle's energy from the gas. RPBE has no dispersion term, so can put a state that dispersion binds, as it does a large adsorbed molecule, far too high. The methods' agreement is therefore also counted without it."], "members": [{"member": "(001)-2×1, at the two atoms of one dimer (bare Ge and bare Ge)", "r²SCAN+rVV10": 0.85, "HSE06-D3(BJ)": 0.97, "rev-vdW-DF2": 0.88, "RPBE": 0.87}, {"member": "(111)-2×2 with adatoms, at an adatom and the nearest rest atom (bare Ge and bare Ge)", "r²SCAN+rVV10": 0.28, "HSE06-D3(BJ)": 0.4, "rev-vdW-DF2": 0.3, "RPBE": 0.32}], "agreement": {"margin": 0.03, "all methods but RPBE": {"on_each_member's_sign": {"agree": 2, "disagree": 0}, "on_each_pair's_order": {"agree": 1, "disagree": 0}}, "all methods": {"on_each_member's_sign": {"agree": 2, "disagree": 0}, "on_each_pair's_order": {"agree": 1, "disagree": 0}}, "HSE06-D3(BJ) against r²SCAN+rVV10": {"on_each_member's_sign": {"agree": 2, "disagree": 0}, "on_each_pair's_order": {"agree": 1, "disagree": 0}, "mean_difference": 0.12, "mean_absolute_difference_as_percent_of_the_mean_size": 21.2, "mean_absolute_difference_in_changes_between_members_as_percent_of_their_mean_size": 0.0}, "rev-vdW-DF2 against r²SCAN+rVV10": {"on_each_member's_sign": {"agree": 2, "disagree": 0}, "on_each_pair's_order": {"agree": 1, "disagree": 0}, "mean_difference": 0.025, "mean_absolute_difference_as_percent_of_the_mean_size": 4.4, "mean_absolute_difference_in_changes_between_members_as_percent_of_their_mean_size": 1.8}, "RPBE against r²SCAN+rVV10": {"on_each_member's_sign": {"agree": 2, "disagree": 0}, "on_each_pair's_order": {"agree": 1, "disagree": 0}, "mean_difference": 0.03, "mean_absolute_difference_as_percent_of_the_mean_size": 5.3, "mean_absolute_difference_in_changes_between_members_as_percent_of_their_mean_size": 3.5}}}, {"quantity": "the largest rise on the whole way from the reactants to the products, any desorption included, in eV", "methods_and_checks": ["Plane-wave PAW DFT on slabs in the DFT code, with no zero-point terms. A learned potential proposed the structures, r²SCAN+rVV10 converged them, and any other method is a single point on those. This sort of step missed our check against measurements. Against 3 measured activation energies of hydrides' and HCl's sticking on Si(001) and Ge(001), with zero-point terms added and the lowest of our mechanisms for each, r²SCAN+rVV10 was off by 0.33 eV on average (98% of their mean size), and too low in each. On the same structures the error was 0.26 eV (77%) in HSE06-D3(BJ), 0.21 eV (62%) in rev-vdW-DF2, 0.19 eV (57%) in RPBE. An apparent activation energy of sticking is only a rough measure of the saddle's energy from the gas. RPBE has no dispersion term, so can put a state that dispersion binds, as it does a large adsorbed molecule, far too high. The methods' agreement is therefore also counted without it."], "members": [{"member": "(001)-2×1, at the two atoms of one dimer (bare Ge and bare Ge)", "r²SCAN+rVV10": 0.85, "HSE06-D3(BJ)": 0.97, "rev-vdW-DF2": 0.88, "RPBE": 0.87}, {"member": "(111)-2×2 with adatoms, at an adatom and the nearest rest atom (bare Ge and bare Ge)", "r²SCAN+rVV10": 0.28, "HSE06-D3(BJ)": 0.4, "rev-vdW-DF2": 0.3, "RPBE": 0.66}], "agreement": {"margin": 0.03, "all methods but RPBE": {"on_each_member's_sign": {"agree": 2, "disagree": 0}, "on_each_pair's_order": {"agree": 1, "disagree": 0}}, "all methods": {"on_each_member's_sign": {"agree": 2, "disagree": 0}, "on_each_pair's_order": {"agree": 1, "disagree": 0}}, "HSE06-D3(BJ) against r²SCAN+rVV10": {"on_each_member's_sign": {"agree": 2, "disagree": 0}, "on_each_pair's_order": {"agree": 1, "disagree": 0}, "mean_difference": 0.12, "mean_absolute_difference_as_percent_of_the_mean_size": 21.2, "mean_absolute_difference_in_changes_between_members_as_percent_of_their_mean_size": 0.0}, "rev-vdW-DF2 against r²SCAN+rVV10": {"on_each_member's_sign": {"agree": 2, "disagree": 0}, "on_each_pair's_order": {"agree": 1, "disagree": 0}, "mean_difference": 0.025, "mean_absolute_difference_as_percent_of_the_mean_size": 4.4, "mean_absolute_difference_in_changes_between_members_as_percent_of_their_mean_size": 1.8}, "RPBE against r²SCAN+rVV10": {"on_each_member's_sign": {"agree": 2, "disagree": 0}, "on_each_pair's_order": {"agree": 1, "disagree": 0}, "mean_difference": 0.2, "mean_absolute_difference_as_percent_of_the_mean_size": 35.4, "mean_absolute_difference_in_changes_between_members_as_percent_of_their_mean_size": 63.2}}}, {"quantity": "the saddle's energy from the gas, in eV", "methods_and_checks": ["Plane-wave PAW DFT on slabs in the DFT code, with no zero-point terms. A learned potential proposed the structures, r²SCAN+rVV10 converged them, and any other method is a single point on those. This sort of step missed our check against measurements. Against 3 measured activation energies of hydrides' and HCl's sticking on Si(001) and Ge(001), with zero-point terms added and the lowest of our mechanisms for each, r²SCAN+rVV10 was off by 0.33 eV on average (98% of their mean size), and too low in each. On the same structures the error was 0.26 eV (77%) in HSE06-D3(BJ), 0.21 eV (62%) in rev-vdW-DF2, 0.19 eV (57%) in RPBE. An apparent activation energy of sticking is only a rough measure of the saddle's energy from the gas. RPBE has no dispersion term, so can put a state that dispersion binds, as it does a large adsorbed molecule, far too high. The methods' agreement is therefore also counted without it."], "members": [{"member": "(001)-2×1, at the two atoms of one dimer (bare Ge and bare Ge)", "r²SCAN+rVV10": -0.19, "HSE06-D3(BJ)": -0.16, "rev-vdW-DF2": 0.06, "RPBE": 0.47}, {"member": "(111)-2×2 with adatoms, at an adatom and the nearest rest atom (bare Ge and bare Ge)", "r²SCAN+rVV10": 0.04, "HSE06-D3(BJ)": -0.02, "rev-vdW-DF2": 0.21, "RPBE": 0.66}], "agreement": {"margin": 0.03, "all methods but RPBE": {"on_each_member's_sign": {"agree": 0, "disagree": 1, "too_close_to_tell": 1}, "on_each_pair's_order": {"agree": 1, "disagree": 0}}, "all methods": {"on_each_member's_sign": {"agree": 0, "disagree": 1, "too_close_to_tell": 1}, "on_each_pair's_order": {"agree": 1, "disagree": 0}}, "HSE06-D3(BJ) against r²SCAN+rVV10": {"on_each_member's_sign": {"agree": 1, "disagree": 0, "too_close_to_tell": 1}, "on_each_pair's_order": {"agree": 1, "disagree": 0}, "mean_difference": -0.015, "mean_absolute_difference_as_percent_of_the_mean_size": 39.1, "mean_absolute_difference_in_changes_between_members_as_percent_of_their_mean_size": 39.1}, "rev-vdW-DF2 against r²SCAN+rVV10": {"on_each_member's_sign": {"agree": 1, "disagree": 1}, "on_each_pair's_order": {"agree": 1, "disagree": 0}, "mean_difference": 0.21, "mean_absolute_difference_as_percent_of_the_mean_size": 182.6, "mean_absolute_difference_in_changes_between_members_as_percent_of_their_mean_size": 34.8}, "RPBE against r²SCAN+rVV10": {"on_each_member's_sign": {"agree": 1, "disagree": 1}, "on_each_pair's_order": {"agree": 1, "disagree": 0}, "mean_difference": 0.64, "mean_absolute_difference_as_percent_of_the_mean_size": 556.5, "mean_absolute_difference_in_changes_between_members_as_percent_of_their_mean_size": 17.4}}}, {"quantity": "the adsorption energy, in eV", "methods_and_checks": ["Plane-wave PAW DFT on slabs in the DFT code, with no zero-point terms. A learned potential proposed the structures, r²SCAN+rVV10 converged them, and any other method is a single point on those. This sort of step missed our check against measurements. Against 3 measured activation energies of hydrides' and HCl's sticking on Si(001) and Ge(001), with zero-point terms added and the lowest of our mechanisms for each, r²SCAN+rVV10 was off by 0.33 eV on average (98% of their mean size), and too low in each. On the same structures the error was 0.26 eV (77%) in HSE06-D3(BJ), 0.21 eV (62%) in rev-vdW-DF2, 0.19 eV (57%) in RPBE. An apparent activation energy of sticking is only a rough measure of the saddle's energy from the gas. RPBE has no dispersion term, so can put a state that dispersion binds, as it does a large adsorbed molecule, far too high. The methods' agreement is therefore also counted without it."], "members": [{"member": "(001)-2×1, at the two atoms of one dimer (bare Ge and bare Ge)", "r²SCAN+rVV10": -1.04, "HSE06-D3(BJ)": -1.13, "rev-vdW-DF2": -0.83, "RPBE": -0.4}, {"member": "(111)-2×2 with adatoms, at an adatom and the nearest rest atom (bare Ge and bare Ge)", "r²SCAN+rVV10": -0.24, "HSE06-D3(BJ)": -0.42, "rev-vdW-DF2": -0.09, "RPBE": 0.33}], "agreement": {"margin": 0.03, "all methods but RPBE": {"on_each_member's_sign": {"agree": 2, "disagree": 0}, "on_each_pair's_order": {"agree": 1, "disagree": 0}}, "all methods": {"on_each_member's_sign": {"agree": 1, "disagree": 1}, "on_each_pair's_order": {"agree": 1, "disagree": 0}}, "HSE06-D3(BJ) against r²SCAN+rVV10": {"on_each_member's_sign": {"agree": 2, "disagree": 0}, "on_each_pair's_order": {"agree": 1, "disagree": 0}, "mean_difference": -0.135, "mean_absolute_difference_as_percent_of_the_mean_size": 21.1, "mean_absolute_difference_in_changes_between_members_as_percent_of_their_mean_size": 11.3}, "rev-vdW-DF2 against r²SCAN+rVV10": {"on_each_member's_sign": {"agree": 2, "disagree": 0}, "on_each_pair's_order": {"agree": 1, "disagree": 0}, "mean_difference": 0.18, "mean_absolute_difference_as_percent_of_the_mean_size": 28.1, "mean_absolute_difference_in_changes_between_members_as_percent_of_their_mean_size": 7.5}, "RPBE against r²SCAN+rVV10": {"on_each_member's_sign": {"agree": 1, "disagree": 1}, "on_each_pair's_order": {"agree": 1, "disagree": 0}, "mean_difference": 0.605, "mean_absolute_difference_as_percent_of_the_mean_size": 94.5, "mean_absolute_difference_in_changes_between_members_as_percent_of_their_mean_size": 8.7}}}, {"quantity": "the reaction energy, in eV", "methods_and_checks": ["Plane-wave PAW DFT on slabs in the DFT code, with no zero-point terms. A learned potential proposed the structures, r²SCAN+rVV10 converged them, and any other method is a single point on those. This sort of step missed our check against measurements. Against 3 measured activation energies of hydrides' and HCl's sticking on Si(001) and Ge(001), with zero-point terms added and the lowest of our mechanisms for each, r²SCAN+rVV10 was off by 0.33 eV on average (98% of their mean size), and too low in each. On the same structures the error was 0.26 eV (77%) in HSE06-D3(BJ), 0.21 eV (62%) in rev-vdW-DF2, 0.19 eV (57%) in RPBE. An apparent activation energy of sticking is only a rough measure of the saddle's energy from the gas. RPBE has no dispersion term, so can put a state that dispersion binds, as it does a large adsorbed molecule, far too high. The methods' agreement is therefore also counted without it."], "members": [{"member": "(001)-2×1, at the two atoms of one dimer (bare Ge and bare Ge)", "r²SCAN+rVV10": -1.57, "HSE06-D3(BJ)": -1.61, "rev-vdW-DF2": -1.2, "RPBE": -0.84}, {"member": "(111)-2×2 with adatoms, at an adatom and the nearest rest atom (bare Ge and bare Ge)", "r²SCAN+rVV10": -0.95, "HSE06-D3(BJ)": -1.12, "rev-vdW-DF2": -0.61, "RPBE": -0.27}], "agreement": {"margin": 0.03, "all methods but RPBE": {"on_each_member's_sign": {"agree": 2, "disagree": 0}, "on_each_pair's_order": {"agree": 1, "disagree": 0}}, "all methods": {"on_each_member's_sign": {"agree": 2, "disagree": 0}, "on_each_pair's_order": {"agree": 1, "disagree": 0}}, "HSE06-D3(BJ) against r²SCAN+rVV10": {"on_each_member's_sign": {"agree": 2, "disagree": 0}, "on_each_pair's_order": {"agree": 1, "disagree": 0}, "mean_difference": -0.105, "mean_absolute_difference_as_percent_of_the_mean_size": 8.3, "mean_absolute_difference_in_changes_between_members_as_percent_of_their_mean_size": 21.0}, "rev-vdW-DF2 against r²SCAN+rVV10": {"on_each_member's_sign": {"agree": 2, "disagree": 0}, "on_each_pair's_order": {"agree": 1, "disagree": 0}, "mean_difference": 0.355, "mean_absolute_difference_as_percent_of_the_mean_size": 28.2, "mean_absolute_difference_in_changes_between_members_as_percent_of_their_mean_size": 4.8}, "RPBE against r²SCAN+rVV10": {"on_each_member's_sign": {"agree": 2, "disagree": 0}, "on_each_pair's_order": {"agree": 1, "disagree": 0}, "mean_difference": 0.705, "mean_absolute_difference_as_percent_of_the_mean_size": 56.0, "mean_absolute_difference_in_changes_between_members_as_percent_of_their_mean_size": 8.1}}}]}